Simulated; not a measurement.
{"formula": "Ga8As7P", "space_group": "F-43m", "property": "thermal expansion", "method": {"name": "the quasi-harmonic approximation to first order (Grüneisen's relation), by finite displacements in r²SCAN", "program": "The DFT code for the forces and stresses, with our own scripts for the phonons and their sums", "known_error": "In our test of r²SCAN on 31 insulators without moments, mostly simple and all bonded in three dimensions, the mean coefficient near 300 K was typically 9% from the measured one, and nine in ten were within 20%."}, "notes": ["The phonons are frozen waves at 3 special wavevectors, in supercells of up to 64 atoms, with the crystal pulled and pushed by up to 0.8%.", "The modes and the stiffness are kept as at 0 K, so above 300 K a real crystal's coefficient usually rises further than these do.", "The full quasi-harmonic approximation, which lets the crystal soften as it swells and here, as a simplification, takes each frequency as a straight line in the strain, tends to overshoot in insulators.", "The listed modes are at the volume of 0 K, and their Grüneisen parameters are for pressure from all sides. A single mode's is less sure than a group's, above all at a low frequency.", "Left out are defects, melting and other changes of phase, and any anharmonicity beyond the modes' shift with strain.", "A mean coefficient is over the directions, and at one temperature unless a range is named. The bulk moduli are Reuss's bound. Those at 0 and 300 K are the static lattice's at those temperatures' volumes, so they have only the softening that comes from swelling. The modes are grouped by frequency, and their Grüneisen parameters are weighted by heat capacity. Those, the thermal pressures and any compliances are at the volume of 0 K with zero-point motion, and the mean coefficient is the thermal pressure over three times the modulus there.", "Wavevectors q are in the reciprocal axes of the conventional cell.", "The remaining notes are on the crystal's structure and ground state.", "The gap in r²SCAN is typically 20 to 30% too narrow, by our tests."], "values": {"mean_linear_expansion_at_300_K_1e-6_per_K": 6.4, "mean_linear_expansion_by_temperature_1e-6_per_K": {"100 K": 2.8, "200 K": 5.6, "300 K": 6.4, "400 K": 6.7, "500 K": 6.9, "700 K": 7.1, "1000 K": 7.1, "1300 K": 7.2}, "mean_linear_expansion_from_300_to_1000_K_1e-6_per_K": 7.0, "fully_quasi_harmonic_expansion_at_300_K_1e-6_per_K": 6.6, "mean_gruneisen_parameter_at_300_K": 0.83, "mean_frequency_by_third_of_the_modes_cm-1": {"lowest": 86, "middle": 206, "highest": 276}, "gruneisen_parameter_by_third_of_the_modes": {"lowest": 0.0, "middle": 1.2, "highest": 1.4}, "part_of_mean_expansion_by_third_of_the_modes_1e-6_per_K": {"lowest": -0.1, "middle": 3.1, "highest": 3.4}, "thermal_pressure_at_300_K_MPa_per_K": 1.4, "zero_point_swelling_percent_of_volume": 0.39, "volume_at_300_K_Å3_per_atom": 22.58, "density_at_300_K_g_per_cm3": 5.12, "static_bulk_modulus_GPa": 74, "bulk_modulus_at_0_K_GPa": 73, "bulk_modulus_at_300_K_GPa": 72, "heat_capacity_at_constant_pressure_at_300_K_J_per_K_mol_atoms": 23.1, "specific_heat_at_300_K_J_per_g_K": 0.333, "calculated_wavevectors": [{"at": "q = (1/2, 0, 0)", "percent_of_zone": 25.0, "modes_as_cm-1_and_gruneisen_parameter": [[46, 0.4], [46, 0.4], [70, 1.3], [71, -0.6], [72, -0.6], [73, -0.6], [73, -0.6], [84, -0.5], [84, -0.5], [86, 0.0], [87, -0.1], [87, -0.1], [88, 0.0], [97, -0.2], [97, -0.2], [100, -0.3], [105, -0.1], [182, 0.85], [186, 0.95], [188, 0.89], [188, 0.89], [193, 1.18], [215, 1.33], [215, 1.33], [221, 1.1], [222, 1.06], [238, 1.45], [240, 1.48], [240, 1.48], [242, 1.41], [248, 1.67], [252, 1.59], [252, 1.59], [254, 1.5], [256, 1.5], [256, 1.5], [256, 1.42], [257, 1.49], [261, 1.32], [261, 1.32], [262, 1.23], [265, 1.41], [265, 1.41], [266, 1.31], [282, 1.13], [336, 1.42], [336, 1.42], [346, 1.32]]}, {"at": "q = (1/2, 1/2, 0)", "percent_of_zone": 50.0, "modes_as_cm-1_and_gruneisen_parameter": [[49, -0.1], [66, 0.5], [69, -0.5], [71, -0.5], [82, 0.1], [82, 0.1], [85, -0.4], [86, -0.2], [87, -0.5], [91, -0.2], [96, 0.0], [98, 0.1], [99, -0.1], [100, 0.9], [105, 0.2], [108, 0.2], [118, 0.2], [160, 1.0], [164, 1.1], [182, 1.11], [183, 1.18], [187, 0.92], [190, 0.98], [209, 1.14], [216, 1.34], [228, 1.49], [228, 1.44], [241, 1.4], [241, 1.3], [247, 1.64], [249, 1.42], [253, 1.55], [253, 1.47], [254, 1.55], [255, 1.51], [256, 1.48], [256, 1.46], [259, 1.45], [259, 1.37], [261, 1.31], [264, 1.36], [267, 1.3], [267, 1.4], [268, 1.33], [277, 1.16], [336, 1.42], [338, 1.42], [346, 1.32]]}, {"at": "W", "percent_of_zone": 25.0, "modes_as_cm-1_and_gruneisen_parameter": [[75, 0.0], [75, 0.0], [77, 0.0], [78, 0.0], [87, 0.2], [88, 0.1], [88, 0.2], [88, 0.2], [93, -0.1], [93, -0.1], [97, 0.0], [98, 0.1], [115, 0.1], [115, 0.1], [116, 0.2], [122, 0.3], [137, 1.1], [141, 1.1], [141, 1.1], [149, 1.1], [182, 1.12], [184, 1.12], [189, 1.13], [189, 1.1], [219, 1.39], [220, 1.35], [225, 1.41], [226, 1.37], [247, 1.64], [248, 1.44], [249, 1.41], [252, 1.53], [252, 1.42], [254, 1.43], [255, 1.53], [255, 1.57], [256, 1.42], [256, 1.45], [257, 1.5], [259, 1.49], [267, 1.41], [269, 1.41], [271, 1.23], [272, 1.19], [273, 1.17], [337, 1.41], [338, 1.43], [347, 1.31]]}]}, "structure": {"cell": {"a": 11.278}, "sites": [["Ga", "16e", 0.1251, 0.1251, 0.1251], ["Ga", "16e", 0.6227, 0.6227, 0.6227], ["As", "4a", 0, 0, 0], ["As", "24g", -0.0001, 0.25, 0.25], ["P", "4b", 0.5, 0.5, 0.5]], "relaxed_in": "r²SCAN", "starting_structure": "an ordered model of a disordered alloy, made by putting other elements into a structure from the Materials Project or the Crystallography Open Database and relaxing it with the learned potential PET-OMat"}, "ground_state": {"method": "r²SCAN", "program": "dft", "energy_above_hull_meV_per_atom": 3, "magnetic_order": "none"}, "notes_on_the_results": {"notes": ["As a check, a set that samples the zone more coarsely (2 special wavevectors, in supercells of up to 32 atoms) gives a mean coefficient of 6.4 × 10⁻⁶/K and a mean Grüneisen parameter of 0.82. Both sets were chosen by the learned potentials PET-OMAD and PET-MAD, which give 5.8 and 6.9 × 10⁻⁶/K for the mean coefficient, on structures that the potentials relaxed and DFT didn't.", "In the coarser set of wavevectors, the Grüneisen parameters of the groups of modes differ by up to 0.07, and their mean frequencies by up to 4%.", "Modes with a negative Grüneisen parameter cancel 6% of what the rest adds to the mean coefficient. In the coarser set that share is 8%.", "In DFT the crystal has no imaginary mode at the wavevectors that were calculated for these numbers, near the volume that zero-point motion gives it. It is stable throughout the zone in the learned potentials PET-OMAD, PET-MAD and PET-OMat, on structures that the potentials relaxed and DFT didn't.", "A separate calculation of its harmonic spectrum, by frozen waves, found no imaginary mode at its own wavevectors."]}, "run_times": {"this_property": ["The learned potential PET-OMAD, relaxation, and quasi-harmonic phonons in supercells (16-atom unit cell): 65 s on 4 vCPUs (AMD EPYC).", "The learned potential PET-MAD, relaxation, and quasi-harmonic phonons in supercells (16-atom unit cell): 76 s on 4 vCPUs (AMD EPYC).", "The learned potential PET-OMat, relaxation, and quasi-harmonic phonons in supercells (16-atom unit cell): 85 s on 4 vCPUs (AMD EPYC).", "r²SCAN single point, 12 runs (16 atoms, 4×4×4 k-mesh): 17 to 26 s each on 4 vCPUs (AMD EPYC), summing to 4.1 min.", "r²SCAN single point, 98 runs: from 27 s (32 atoms, 32 k-points) to 2.2 min (64 atoms, 3×3×3 k-mesh) on 16 vCPUs, summing to 1.8 h.", "Together these used 29 vCPU-hours."]}}